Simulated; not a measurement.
{"property": "core-level binding energies and their shifts (XPS)", "surface": "bare Co(0001)", "species": "BuNH2 (butylamine), adsorbed whole. Its N is bonded to 1 Co of the surface.", "structure_from": "r²SCAN+rVV10 in our DFT code relaxed it, after a search with a learned potential. It's the lowest structure found in which the adsorbate stays whole, and its reactions, which may lead lower, weren't searched for. In that functional it lies at -1.44 eV from the clean slab and the free adsorbate.", "series": ["Core levels after adsorption of ammonia and the primary amines, RNH2, on bare Co(0001), changing the group R", "Core levels after adsorption of butyl compounds, BuX, on bare Co(0001), changing the head group X", "Core levels after adsorption of BuNH2 on the close-packed faces of bare metals, changing the metal", "Core levels after adsorption of BuNH2 on the metals, nitrides and oxides that meet in selective deposition, changing the surface"], "slab": "The slab was cut from the bulk crystal, with 4 atomic layers. The lowest 2 are held at the bulk's places. Here its cell has 64 Co, 4 C, N and 11 H in all, on 0.84 nm², which makes 1.19 of the added species per nm².", "definition": "A binding energy is the energy that takes one electron out of that atom's core shell, with the other electrons relaxed and the nuclei held, as in the main line of an X-ray photoelectron spectrum (XPS). It counts from the Fermi level. For a shift from a gas, the clean face's work function is added. A shift is this line less the other, so that a positive one is a higher binding energy. Its initial-state part is the change in the depth of the shell's Kohn–Sham level without a hole, and its final-state part is the rest, which is negative where the hole is better screened. Satellites, multiplets and vibrations are left out.", "method": "Plane-wave PAW DFT in VASP 6.6.1, in r²SCAN, RPBE and PBEsol, all on that one structure, with a cutoff of 450 eV, real-space projectors, Gaussian smearing of 0.15 eV, a shifted 3×3 mesh, and the Coulomb kernel cut off across the vacuum. The PAW files are Co, C, N_GW and H. Each energy is the difference of two self-consistent total energies, with and without the hole (ΔSCF). The hole is spherical and has no spin, and the rest of the core is frozen. The runs are spin-polarised, with a free moment. The electron goes to the Fermi level. Our own classical correction, for a charge and its mirror image with the calculated dipole, takes out the repulsion of the hole's periodic images. Charges are Bader's, from critic2, and count the hole's own. They're only a rough guide to a shift, since a hole makes its atom's basin swell, and the border between two atoms of one element moves easily. So a species' gain of Bader electrons overstates what the hole draws from the slab, most of all where its atom is bonded to the surface. A bond here is a distance within about 0.4 Å of the sum of two covalent radii.", "scale": "The calculation gives only differences, so each functional is made to match one measured line of each element, which no shift depends on: N 1s at 405.52 eV in NH3 gas (as given by Jana and Herbert, 2023); C 1s at 290.84 eV in CH4 gas (as given by Wang and Chong, 2025); Co 2p3/2 at 778.06 eV from the Fermi level in CoTe₂ (as given by Shelke et al., 2025).", "known_errors": "Our lab check was on faces of metals, clean and with atoms or small molecules. r²SCAN missed 19 measured shifts of the substrate's own top atoms by 0.07 eV on average, or 20% of their mean size (RPBE by 0.06 eV and PBEsol by 0.06 eV), and by 0.1 at most, and had the right sign in 15 of the 15 of 0.2 eV or more. It missed 34 binding energies by 0.20 eV on average, or 0.05% (RPBE by 0.26 eV and PBEsol by 0.27 eV), and by 0.7 at most. In a change of those from one species or surface to another it missed by 0.29 eV, or 23% of the changes' mean size. That met our own marks. It had no case like this one, with such a species on this sort of substrate, so these values' errors may be larger. The scale of Co is set in a metallic crystal, and carries over to other materials less well. On such scales r²SCAN's binding energies of gases were off from measurements by -0.1 to +0.1 eV for Sn, -1.2 to -0.3 eV for Ti, -1.1 to -0.3 eV for Cr, +0.3 to +0.4 eV for Fe and +0.2 to +0.9 eV for Co (at most 0.3%), and no other element was tested. A distance between such a line and another element's has that error too, and shifts between like compounds should be surer. On the molecules by which we chose the PAW files, r²SCAN's shifts differed on average from those of all-electron PySCF, whose whole core relaxes, by 0.04 eV for N (1%; 8 molecules; 0.02 eV in the final-state part alone), 0.05 eV for C (1%; 10 molecules; 0.03 eV in the final-state part alone) and 0.04 eV for Co (5%; 2 molecules; 0.17 eV in the final-state part alone). In tests on Al, Cu or Ru, a line moved by 0.02 eV on average and 0.07 at most with the holes twice as far apart, at the same coverage (6 holes, in PBEsol); by 0.01 eV on average and 0.02 at most with a finer k-mesh (6 holes, in PBEsol); by 0.04 eV on average and 0.14 at most with a cutoff of 600 eV and exact projectors (6 holes, in r²SCAN). At the top of a tall species the holes' distance moved one by 0.11 eV. No thicker slab of a metal was tested. No shift of a surface species from a free molecule was checked against measurements, and such a one also has the error of the face's vacuum level. The lines are for this coverage, and include the field of the species in the other cells. In three PBEsol tests outside metals, a quarter of the coverage moved a line by 0.14 to 0.37 eV, or 14 to 27% of the species' change to the vacuum level. A line also depends on its structure: bonds 0.02 Å shorter moved one molecule's Hf 4f by 0.22 eV.", "substrate": {"about": "Its own lines are of a hole in a supercell of 36 atoms of the bulk crystal, at the slab's calculated lattice. The scales' crystals have lattices of their own, so even a pure metal's line can differ a little from the one that sets its scale.", "binding_energy_eV": {"Co 2p3/2": {"r²SCAN": 778.42, "RPBE": 778.29, "PBEsol": 778.35}}, "clean_face's_work_function_eV": {"r²SCAN": 5.01, "RPBE": 4.78, "PBEsol": 5.1}, "work_function_with_the_species_in_r²SCAN_eV": 3.75}, "lines": [{"line": "N 1s", "atom": "N1", "which_is": "N in BuNH2, bonded to 2 H and C, and to Co of the surface", "atoms_like_it_with_itself": 1, "bond_lengths_ang": {"H": [1.02, 1.02], "C": [1.48], "surface Co": [2.1]}, "height_over_the_clean_face's_outermost_heavy_atom_ang": 2.3, "binding_energy_eV": {"r²SCAN": 399.62, "RPBE": 399.7, "PBEsol": 399.67}, "shifts": [{"from": "free BuNH2's N bonded to 2 H and C", "eV": {"r²SCAN": -0.12, "RPBE": -0.23, "PBEsol": -0.02}, "initial-state_part_in_r²SCAN_eV": 2.85, "final-state_part_in_r²SCAN_eV": -2.97}], "in_r²SCAN": {"bader_charge_without_and_with_the_hole_e": [-1.17, -1.27], "species'_gain_of_bader_electrons_with_the_hole": 0.44, "correction_for_the_hole's_images_already_included_eV": -0.04}}, {"line": "C 1s", "atom": "C2", "which_is": "C in BuNH2, bonded to 2 H, N and C", "atoms_like_it_with_itself": 1, "bond_lengths_ang": {"H": [1.09, 1.1], "N": [1.48], "C": [1.51]}, "height_over_the_clean_face's_outermost_heavy_atom_ang": 3.2, "doubt": "With a hole in every cell the work function is under 2 eV, so the species probably draws too many electrons. In one such test, putting the holes twice as far apart cut those by 30%, and the line by 0.11 eV.", "binding_energy_eV": {"r²SCAN": 285.92, "RPBE": 285.97, "PBEsol": 285.89}, "shifts": [{"from": "free BuNH2's C bonded to 2 H, N and C", "eV": {"r²SCAN": -0.33, "RPBE": -0.45, "PBEsol": -0.31}, "initial-state_part_in_r²SCAN_eV": 1.81, "final-state_part_in_r²SCAN_eV": -2.14}], "in_r²SCAN": {"bader_charge_without_and_with_the_hole_e": [0.32, -0.78], "species'_gain_of_bader_electrons_with_the_hole": 0.4, "correction_for_the_hole's_images_already_included_eV": -0.12}}, {"line": "C 1s", "atom": "C3", "which_is": "C in BuNH2, bonded to 2 H and 2 C", "atoms_like_it_with_itself": 2, "bond_lengths_ang": {"H": [1.1, 1.1], "C": [1.52, 1.52]}, "height_over_the_clean_face's_outermost_heavy_atom_ang": 3.5, "doubt": "With a hole in every cell the work function is under 2 eV, so the species probably draws too many electrons. In one such test, putting the holes twice as far apart cut those by 30%, and the line by 0.11 eV.", "binding_energy_eV": {"r²SCAN": 284.96, "RPBE": 285.04, "PBEsol": 284.94}, "shifts": [{"from": "free BuNH2's C bonded to 2 H and 2 C (the one at 290.58 eV in r²SCAN, 1.52 and 1.52 Å from its heavy neighbours)", "eV": {"r²SCAN": -0.6, "RPBE": -0.71, "PBEsol": -0.6}, "initial-state_part_in_r²SCAN_eV": 1.3, "final-state_part_in_r²SCAN_eV": -1.9}], "in_r²SCAN": {"bader_charge_without_and_with_the_hole_e": [0.07, -1.09], "species'_gain_of_bader_electrons_with_the_hole": 0.35, "range_of_the_like_atoms'_initial-state_shifts_from_this_one_eV": [0.0, 0.09], "correction_for_the_hole's_images_already_included_eV": -0.18}}, {"line": "C 1s", "atom": "C4", "which_is": "C in BuNH2, bonded to 3 H and C", "atoms_like_it_with_itself": 1, "bond_lengths_ang": {"H": [1.09, 1.09, 1.1], "C": [1.52]}, "height_over_the_clean_face's_outermost_heavy_atom_ang": 3.6, "doubt": "With a hole in every cell the work function is under 2 eV, so the species probably draws too many electrons. In one such test, putting the holes twice as far apart cut those by 30%, and the line by 0.11 eV.", "binding_energy_eV": {"r²SCAN": 284.76, "RPBE": 284.86, "PBEsol": 284.71}, "shifts": [{"from": "free BuNH2's C bonded to 3 H and C", "eV": {"r²SCAN": -0.77, "RPBE": -0.87, "PBEsol": -0.77}, "initial-state_part_in_r²SCAN_eV": 1.08, "final-state_part_in_r²SCAN_eV": -1.85}], "in_r²SCAN": {"bader_charge_without_and_with_the_hole_e": [0.02, -1.1], "species'_gain_of_bader_electrons_with_the_hole": 0.33, "correction_for_the_hole's_images_already_included_eV": -0.2}}, {"line": "Co 2p3/2", "atom": "Co5", "which_is": "surface Co bonded to 9 Co, and to N of the species", "atoms_like_it_with_itself": 1, "bond_lengths_ang": {"Co": "2.49 to 2.53", "species N": [2.1]}, "height_over_the_clean_face's_outermost_heavy_atom_ang": 0.2, "doubt": "The atom has a moment, so its measured line is split by the hole's spin, and this is only about the mean of those parts.", "binding_energy_eV": {"r²SCAN": 778.33, "RPBE": 778.19, "PBEsol": 778.25}, "shifts": [{"from": "the substrate's own line", "eV": {"r²SCAN": -0.08, "RPBE": -0.11, "PBEsol": -0.11}, "initial-state_part_in_r²SCAN_eV": -0.16, "final-state_part_in_r²SCAN_eV": 0.08}], "in_r²SCAN": {"bader_charge_without_and_with_the_hole_e": [0.15, 0.04], "moment_without_and_with_the_hole_muB": [1.81, 0.55], "correction_for_the_hole's_images_already_included_eV": 0.0}}], "agreement_of_the_functionals": {"shifts_whose_sign_they_agree_on": 3, "shifts_whose_sign_they_disagree_on": 0, "other_shifts_within_0.1_eV_of_zero_in_one_or_more": 2, "their_mean_span": "0.12 eV, or 31% of the shifts' mean size"}, "clean_face's_top_atoms'_binding_energies_in_r²SCAN_eV": ["Co bonded to 9 Co, 0.0 Å deep: 778.28", "Co bonded to 12 Co, 1.9 Å deep: 778.47"], "structure": {"about": "In Å, with z along the outward normal. The atoms with lines are numbered, and the rest of the species and the slab's nearest atoms follow.", "cell_ang": [[9.853, 0.0, 0.0], [-4.927, 8.533, 0.0], [0.0, 0.0, 21.0]], "atoms": ["N1 0.00 0.00 0.00", "C2 1.00 -0.63 0.90", "C3 2.24 1.59 1.21", "C4 3.61 2.22 1.34", "Co5 0.18 0.00 -2.09", "C 2.32 0.10 0.90", "H 4.18 1.78 2.16", "H 4.19 2.07 0.42", "H 3.54 3.30 1.50", "H 1.66 1.74 2.14", "H 1.69 2.10 0.41", "H 2.98 -0.40 1.62", "H 2.82 -0.03 -0.08", "H 1.13 -1.66 0.57", "H 0.60 -0.65 1.92", "H -0.90 -0.46 0.13", "H -0.14 0.97 0.28", "Co 2.66 0.00 -2.31", "Co -1.05 2.15 -2.33", "Co 1.42 -2.15 -2.32", "Co 1.42 2.15 -2.32", "Co -2.29 0.00 -2.33", "Co -1.05 -2.15 -2.32", "Co -1.03 0.70 -4.20", "Co 0.18 -1.40 -4.20", "Co 1.40 0.70 -4.19", "Co 3.88 2.14 -2.31", "Co -4.73 0.00 -2.31", "Co 3.89 -2.14 -2.31", "Co -3.50 2.13 -2.30", "Co 2.65 -1.42 -4.23", "Co -2.29 -1.42 -4.24", "Co 0.18 2.86 -4.24"]}, "run_times": ["the ground state of a slab in VASP, in PBEsol and then RPBE and then r²SCAN (80 atoms): 4,734 s on 16 vCPUs (Intel Xeon).", "a core hole of a slab in VASP, in PBEsol and then RPBE and then r²SCAN, 5 runs (80 atoms): 3,748 to 7,365 s each on 16 vCPUs (AMD EPYC, Intel Xeon)."]}